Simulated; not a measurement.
{"step": "Ir(cyclo[CCH2CH2CHCHCH2CH2CH])(MeCp)* → Ir(MeCp)* + cyclo[CCH2CH2CHCHCH2CH2CH]*", "abbreviations": {"MeCp": "methylcyclopentadienyl, C6H7"}, "face": "Ir(100)", "about": "Part of a network of reactions for the thermal atomic layer deposition of Ir on itself. The slab was cut from the crystal at rev-vdW-DF2's lattice (a = 3.859 Å), and is 7.7 Å thick, with its lowest 60% of atoms held. In rev-vdW-DF2 its surface energy is 22% above that of the lowest face that was tried, (111). In rev-vdW-DF2's tests of this slab with Cl, CO and an adatom, a finer k-mesh than the energies' moved an energy of adsorption by up to 0.009 eV (0.5%), a wider cell (where the site was the same) by 0.02 eV (0.9%), and more held layers by 0.06 eV (3.3%), where the percentages are of those energies' mean size. This face is as it was cut. A real clean Ir(100) takes on a denser, nearly hexagonal top layer, which many adsorbates undo, and which wasn't calculated.", "method": "Plane-wave PAW DFT in our DFT code. rev-vdW-DF2 made the structures and vibrations, from starts that learned potentials proposed, and r²SCAN+rVV10, optB88-vdW and RPBE are single points on those structures. optB88-vdW is close kin to rev-vdW-DF2, so their agreement shows little, and RPBE has no dispersion, so it binds large fragments too weakly. A star marks what is adsorbed. Each fragment is alone in its cell on a clean face, where a film that grows is crowded and rough. Energies are electronic, with no zero-point energy unless they say so. The slab is Ir125, with its lowest 75 atoms held, in a cell of 1.86 nm² by 27.5 Å, with a dipole correction. Its k-mesh is 2×2 shifted for structures and 3×3 shifted for energies, which are extrapolated from a Gaussian smearing of 0.2 eV. Each energy had a search for lower electronic states. rev-vdW-DF2's also tested for a magnet, and the other methods have spin only where it found one. Wavenumbers are with the slab held still, so by the reduced mass the stretch of a bond to one of its atoms is too low, by up to about half where that atom is much the lighter. Reactants and products are each at their lowest found, and apart, from runs that aren't among those timed here. Atoms count as bonded within 1.22 times the sum of their covalent radii plus 0.1 Å, and hollows of different stacking aren't told apart.", "search": "The learned potential PET-MAD began 32 scans, and refined the lowest, which it also tried at 24 other places. Another learned potential climbed from 32 copies of the lowest tops. DFT tried 2 of the lowest paths, and a lower one may exist. Moves between sites and conformers are taken to be faster than the step. One calculator jumped between all these structures, which is the likely cause of any warning on its trajectory's energy.", "known_errors": ["Against 15 barriers of small molecules on Ru, Rh, Ir and NiAl, derived from measurements (three are those of functionals that match molecular beams, one of them RPBE), the mean absolute error was 0.41 eV (46% of the mean size) in rev-vdW-DF2, 0.50 (55%) in r²SCAN+rVV10, 0.35 (39%) in optB88-vdW and 0.16 (18%) in RPBE. On average rev-vdW-DF2 put the 7 from the gas 0.56 eV (77%) too low, the 5 splittings on the surface 0.29 eV (31%) too low and the 3 recombinations 0.28 eV (22%) too high. In rev-vdW-DF2, 29 differences between them of over 0.2 eV (0.87 on average) were 58% off, and 86% had the right sign. So rev-vdW-DF2 missed our pass mark (0.2 eV and 25%, with differences under 50% off and 85% right in sign). RPBE met it. Trends between faces are barely tested. No measured case had a halogen, a precursor or a large ligand, or was on Mo or a silicide.", "In all 26 whole reactions that were checked against tabulated enthalpies (of metal halides, carbonyls and RuO₄), all four methods put the way from the gaseous precursor to the film too far uphill, by a mean 1.6 to 1.9 eV a molecule (47% to 57% of the mean size). Their spread doesn't show this error, and how it's shared among the steps is unknown.", "A random 162 steps were searched again on PET-MAD alone, about three times as hard and from another seed. In rev-vdW-DF2 its top was over 0.1 eV lower (about 14% of a typical barrier) in 24, and that much higher in 11. Only 10 of the lower ones were converged saddles that lead to the products, and those were at most 0.5 eV lower.", "As a test of the program alone, VASP made r²SCAN+rVV10 single points on the same structures for 1099 steps of smaller fragments without spin. Its barriers differed from our DFT code's by a mean 0.004 eV (0.6% of their mean size), and by at most 0.03."], "outcome": "On the lowest proposed path DFT found no saddle, and its products relaxed straight back to the reactants. The path may rise further, so the barrier is a lower bound for it. The top is no stationary point: DFT relaxed it with its reacting coordinates held where PET-MAD's path was highest, and with springs on any other bond within the adsorbate that was about to part.", "top_above_the_reactants_eV": {"rev-vdW-DF2": 1.09, "r²SCAN+rVV10": 1.08, "optB88-vdW": 0.99, "RPBE": 0.98, "range": "0.11 eV, 11% of their mean size (0.10 eV without RPBE)"}, "reaction_energy_eV": {"rev-vdW-DF2": -0.31, "r²SCAN+rVV10": -0.45, "optB88-vdW": -0.34, "RPBE": -0.82, "range": "0.51 eV, 106% of their mean size (0.14 eV without RPBE)", "signs": "agree"}, "rates": {"about": "By transition-state theory, at kT/h over the highest in free energy of the top and the two sides, with no tunnelling, diffusion or count of equivalent paths. Where two fragments meet, a constant is per site, and is to be multiplied by both coverages. The adsorbate's atoms vibrate harmonically on a rigid slab, with imaginary modes and those under 50 cm⁻¹ raised to that, which understates the entropy of what is loosely bound.", "°C": [200, 300, 400], "forward": {"rev-vdW-DF2_zero_point_change_to_the_top_eV": -0.06, "rev-vdW-DF2_prefactor_over_the_top_at_300_°C_per_s": "2.7e+13", "log10_rate_constant_per_s": {"rev-vdW-DF2": [2.4, 4.4, 5.8], "r²SCAN+rVV10": [2.5, 4.5, 5.9], "optB88-vdW": [3.4, 5.2, 6.5], "RPBE": [3.5, 5.3, 6.6], "range": [1.1, 0.9, 0.8], "range_without_RPBE": [1.0, 0.8, 0.7]}}, "backward": {"rev-vdW-DF2_zero_point_change_to_the_top_eV": 0.0, "rev-vdW-DF2_prefactor_over_the_top_at_300_°C_per_s": "5.8e+11", "log10_rate_constant_per_s": {"rev-vdW-DF2": [-3.1, -0.5, 1.3], "r²SCAN+rVV10": [-4.5, -1.6, 0.4], "optB88-vdW": [-2.4, 0.1, 1.8], "RPBE": [-7.4, -4.1, -1.7], "range": [5.0, 4.2, 3.5], "range_without_RPBE": [2.1, 1.7, 1.4]}}}, "in_rev-vdW-DF2": {"apart": {"Ir(cyclo[CCH2CH2CHCHCH2CH2CH])(MeCp)*": "Ir to 4 Ir; C to 1 Ir (×5)", "Ir(MeCp)*": "Ir to 4 Ir", "cyclo[CCH2CH2CHCHCH2CH2CH]*": "C to 2 Ir (×2); C to 1 Ir (×2); H to 1 Ir"}, "along_the_path": {"before": {"eV_against_the_top_on_the_structures_mesh": -0.01, "parting_Ir1–C26_Å": 2.62, "bonded": "Ir to 4 Ir; C to 1 Ir (×5); C to 2 Ir"}, "top": {"eV_against_the_top_on_the_structures_mesh": 0.0, "parting_Ir1–C26_Å": 2.94, "bonded": "Ir to 4 Ir; C to 1 Ir (×5); C to 2 Ir"}}, "at_the_top": {"bonds_to_the_slab_Å": {"Ir1–Ir(s)": [2.5, 2.55, 2.62, 2.65], "C6–Ir(s)": [2.12], "C7–Ir(s)": [2.22], "C11–Ir(s)": [2.25], "C13–Ir(s)": [2.12], "C15–Ir(s)": [2.06, 2.11], "C16–Ir(s)": [2.21]}, "own_bonds_Å": {"C2–C6": 1.52, "C6–C7": 1.51, "Ir1–C9": 2.03, "C7–C9": 1.5, "C9–C11": 1.51, "C6–C13": 1.51, "C11–C13": 1.5, "C15–C16": 1.45, "C16–C18": 1.51, "C18–C21": 1.57, "C21–C24": 1.51, "C24–C26": 1.35, "C26–C28": 1.51, "C15–C31": 1.51, "C28–C31": 1.55}, "bader_charge_e": -0.31, "bader_charges_e": {"Ir1": 0.1, "C2": 0.03, "C6": -0.07, "C7": -0.09, "C9": -0.12, "C11": -0.09, "C13": -0.11, "C15": -0.22, "C16": -0.12, "C18": 0.05, "C21": 0.04, "C24": -0.03, "C26": -0.07, "C28": 0.04, "C31": 0.04}, "work_function_eV": {"clean": 5.81, "with_it": 4.57}, "d_band_centre_of_the_bonded_atoms_when_clean_eV": -2.03, "largest_move_of_a_slab_atom_Å": 0.21, "wavenumbers_cm-1": "41 49 95 104 110 119 128 135 157 178 186 210 214 227 245 256 303 304 328 344 375 391 442 486 495 557 569 587 601 677 689 708 734 789 802 814 817 854 861 870 877 889 901 910 927 934 950 964 972 977 994 1006 1006 1052 1071 1074 1131 1153 1156 1167 1169 1192 1193 1210 1224 1226 1256 1271 1281 1299 1323 1325 1343 1370 1396 1413 1414 1418 1433 1454 1603 2777 2781 2881 2888 2913 2947 2952 2954 2956 2967 2978 2981 2996 3001 3005 3025 3032 3046", "structure_Å": "Ir1 0.00 0.00 1.76; C2 -1.42 5.01 2.96; H3 -1.14 4.77 4.01; H4 -2.51 5.00 2.88; H5 -1.07 6.03 2.74; C6 -0.78 4.00 2.03; C7 -1.21 2.56 2.17; H8 -2.18 2.41 2.65; C9 -0.03 1.80 2.71; H10 -0.05 1.59 3.80; C11 1.17 2.55 2.19; H12 2.13 2.41 2.70; C13 0.74 3.97 2.00; H14 1.25 4.74 2.60; C15 2.84 -1.49 1.70; C16 3.64 -0.33 2.02; H17 3.14 0.64 1.84; C18 4.55 -0.27 3.23; H19 5.33 -1.04 3.18; H20 5.07 0.70 3.21; C21 3.75 -0.44 4.58; H22 3.91 -1.46 4.94; H23 4.20 0.23 5.32; C24 2.27 -0.18 4.51; H25 1.93 0.82 4.81; C26 1.34 -1.08 4.15; H27 0.28 -0.82 4.28; C28 1.61 -2.49 3.68; H29 1.79 -3.15 4.54; H30 0.70 -2.87 3.18; C31 2.78 -2.63 2.69; H32 3.75 -2.71 3.22; H33 2.66 -3.60 2.14; Ir(s) -1.37 1.59 0.18; Ir(s) -1.31 -1.27 0.05; Ir(s) 1.40 1.59 0.17; Ir(s) 1.48 -1.33 0.16; Ir(s) -1.31 4.26 0.00; Ir(s) 1.40 4.27 0.01; Ir(s) 4.23 -1.28 0.12"}}, "notes": ["Whatever has over nine atoms other than H is in a wider cell than the rest. Each energy is taken against its own cell's clean slab.", "Another path has a saddle in rev-vdW-DF2, at +0.48 eV from this top."], "doubts": ["Some of these results are doubtful; see the notes after them."], "notes_on_the_results": {"doubts": ["Ir(cyclo[CCH2CH2CHCHCH2CH2CH])(MeCp)* has a ring that lies on the slab, and holds its Ir by only one carbon, so it's well on the way to splitting."]}, "run_times": ["a search for a fragment's poses with the learned potential PET-MAD (158 atoms): 2,961 s on 16 vCPUs (Intel Xeon).", "a search for a step's saddles with the learned potential PET-MAD (158 atoms): 4,275 s on 16 vCPUs (Intel Xeon).", "rev-vdW-DF2 search for a saddle and its ends in our DFT code, with the learned potential PET-MAD choosing the steps, 2 runs (158 atoms): 2,257 to 9,167 s each on 16 vCPUs (Intel Xeon).", "rev-vdW-DF2 relaxation of a slab in our DFT code (125 atoms): 186 s on 16 vCPUs (Intel Xeon).", "a run of our DFT code that needed more memory, 2 runs (125 to 158 atoms): 273 to 365 s each on 16 vCPUs (AMD EPYC, Intel Xeon).", "rev-vdW-DF2 single point on a slab in our DFT code, with a search for lower electronic states, 2 runs (125 to 158 atoms): 543 to 1,316 s each on 32 vCPUs (AMD EPYC, Intel Xeon).", "r²SCAN+rVV10 single point on a slab in our DFT code, with a search for lower electronic states, 2 runs (125 to 158 atoms): 524 to 581 s each on 16 vCPUs (AMD EPYC).", "optB88-vdW single point on a slab in our DFT code, with a search for lower electronic states, 2 runs (125 to 158 atoms): 178 to 390 s each on 16 vCPUs (AMD EPYC, Intel Xeon).", "RPBE single point on a slab in our DFT code, with a search for lower electronic states, 2 runs (125 to 158 atoms): 165 to 175 s each on 16 vCPUs (AMD EPYC).", "rev-vdW-DF2 single point on a slab in our DFT code, with a search for lower electronic states (125 atoms): 92 s on 16 vCPUs (AMD EPYC).", "searches for saddles and their ends with a learned potential, and not DFT (158 atoms): 35 s on one shared H100.", "rev-vdW-DF2 force constants of an adsorbate by finite differences in our DFT code, 6 runs (158 atoms): 1,377 to 6,073 s each on 16 vCPUs (AMD EPYC, Intel Xeon)."]}